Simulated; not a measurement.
{"series": "RuO3* → RuO2* + O*, on the clean faces of conductors", "what_changes": "the face", "about": "These values are gathered from the members' own records, and the series may have further members that aren't given here. A pair of members is compared in the methods that have both. The methods disagree on it if two put it in opposite orders, each by more than any stated margin, and it's otherwise too close to tell if one is within that margin. Signs are counted likewise. A percentage is null where the mean size is within the margin. Agreement between methods doesn't show that they're right.", "quantities": [{"quantity": "the reaction's energy, in eV", "methods_and_checks": ["Plane-wave PAW DFT. rev-vdW-DF2 made the structures and vibrations, from starts that learned potentials proposed, and r²SCAN+rVV10, optB88-vdW and RPBE are single points on those structures. optB88-vdW is close kin to rev-vdW-DF2, so their agreement shows little, and RPBE has no dispersion, so it binds large fragments too weakly. A star marks what is adsorbed. Each fragment is alone in its cell on a clean face, where a film that grows is crowded and rough. Energies are electronic, with no zero-point energy unless they say so. Against 9 binding energies of H, O and small molecules on Ru, Rh and Ir, derived from measurements, the mean absolute error was 0.33 eV (29% of the mean size) in rev-vdW-DF2, 0.49 (43%) in r²SCAN+rVV10, 0.33 (29%) in optB88-vdW and 0.29 (25%) in RPBE. In rev-vdW-DF2, all of them were too strong. RPBE's error is mostly that of NH₃ and two alkanes, which it binds too weakly or not at all. In rev-vdW-DF2, 7 differences between them of over 0.2 eV (0.61 on average) were 25% off, and 100% had the right sign. So rev-vdW-DF2 missed our pass mark (0.2 eV and 25%, with differences under 50% off and 85% right in sign). Trends between faces are barely tested. No measured case had a halogen, a precursor or a large ligand, or was on Mo or a compound. In all 26 whole reactions that were checked against tabulated enthalpies (of metal halides, carbonyls and RuO₄), all four methods put the way from the gaseous precursor to the film too far uphill, by a mean 1.6 to 1.9 eV a molecule (47% to 57% of the mean size). Their spread doesn't show this error, and how it's shared among the steps is unknown."], "members": [{"member": "Ru(0001)", "rev-vdW-DF2": -0.76, "r²SCAN+rVV10": -0.84, "optB88-vdW": -0.76, "RPBE": -0.4}, {"member": "Ru(10-11)", "rev-vdW-DF2": -1.32, "r²SCAN+rVV10": -1.35, "optB88-vdW": -1.31, "RPBE": -1.36}, {"member": "Ru(10-15)", "rev-vdW-DF2": -1.0, "r²SCAN+rVV10": -1.1, "optB88-vdW": -0.95, "RPBE": -1.06}, {"member": "RuAl(100)", "rev-vdW-DF2": -0.87, "r²SCAN+rVV10": -1.06, "optB88-vdW": -0.94, "RPBE": -1.14}, {"member": "RuAl(110)", "rev-vdW-DF2": -0.71, "r²SCAN+rVV10": -0.92, "optB88-vdW": -0.73, "RPBE": -0.35}], "agreement": {"margin": 0.05, "all methods but RPBE": {"on_each_member's_sign": {"agree": 5, "disagree": 0}, "on_each_pair's_order": {"agree": 8, "disagree": 0, "too_close_to_tell": 2}}, "all methods": {"on_each_member's_sign": {"agree": 5, "disagree": 0}, "on_each_pair's_order": {"agree": 8, "disagree": 1, "too_close_to_tell": 1}}, "r²SCAN+rVV10 against rev-vdW-DF2": {"on_each_member's_sign": {"agree": 5, "disagree": 0}, "on_each_pair's_order": {"agree": 8, "disagree": 0, "too_close_to_tell": 2}, "mean_difference": -0.122, "mean_absolute_difference_as_percent_of_the_mean_size": 13.1, "mean_absolute_difference_in_changes_between_members_as_percent_of_their_mean_size": 32.2}, "optB88-vdW against rev-vdW-DF2": {"on_each_member's_sign": {"agree": 5, "disagree": 0}, "on_each_pair's_order": {"agree": 8, "disagree": 0, "too_close_to_tell": 2}, "mean_difference": -0.006, "mean_absolute_difference_as_percent_of_the_mean_size": 3.2, "mean_absolute_difference_in_changes_between_members_as_percent_of_their_mean_size": 18.5}, "RPBE against rev-vdW-DF2": {"on_each_member's_sign": {"agree": 5, "disagree": 0}, "on_each_pair's_order": {"agree": 8, "disagree": 1, "too_close_to_tell": 1}, "mean_difference": 0.07, "mean_absolute_difference_as_percent_of_the_mean_size": 23.4, "mean_absolute_difference_in_changes_between_members_as_percent_of_their_mean_size": 115.1}}}, {"quantity": "the barrier, as the rise from the reactants to the highest of them, the top and the products, in eV", "methods_and_checks": ["Plane-wave PAW DFT. rev-vdW-DF2 made the structures and vibrations, from starts that learned potentials proposed, and r²SCAN+rVV10, optB88-vdW and RPBE are single points on those structures. optB88-vdW is close kin to rev-vdW-DF2, so their agreement shows little, and RPBE has no dispersion, so it binds large fragments too weakly. A star marks what is adsorbed. Each fragment is alone in its cell on a clean face, where a film that grows is crowded and rough. Energies are electronic, with no zero-point energy unless they say so. Against 15 barriers of small molecules on Ru, Rh, Ir and NiAl, derived from measurements (three are those of functionals that match molecular beams, one of them RPBE), the mean absolute error was 0.41 eV (46% of the mean size) in rev-vdW-DF2, 0.50 (55%) in r²SCAN+rVV10, 0.35 (39%) in optB88-vdW and 0.16 (18%) in RPBE. On average rev-vdW-DF2 put the 7 from the gas 0.56 eV (77%) too low, the 5 splittings on the surface 0.29 eV (31%) too low and the 3 recombinations 0.28 eV (22%) too high. In rev-vdW-DF2, 29 differences between them of over 0.2 eV (0.87 on average) were 58% off, and 86% had the right sign. So rev-vdW-DF2 missed our pass mark (0.2 eV and 25%, with differences under 50% off and 85% right in sign). RPBE met it. Trends between faces are barely tested. No measured case had a halogen, a precursor or a large ligand, or was on Mo or a silicide. In all 26 whole reactions that were checked against tabulated enthalpies (of metal halides, carbonyls and RuO₄), all four methods put the way from the gaseous precursor to the film too far uphill, by a mean 1.6 to 1.9 eV a molecule (47% to 57% of the mean size). Their spread doesn't show this error, and how it's shared among the steps is unknown."], "members": [{"member": "Ru(0001)", "note": "On a rigid slab the saddle has no imaginary mode, so its lowest one is left out of the rates.", "rev-vdW-DF2": 0.35, "r²SCAN+rVV10": 0.37, "optB88-vdW": 0.34, "RPBE": 0.48}, {"member": "Ru(10-11)", "rev-vdW-DF2": 0.12, "r²SCAN+rVV10": 0.21, "optB88-vdW": 0.1, "RPBE": 0.0}, {"member": "Ru(10-15)", "rev-vdW-DF2": 0.16, "r²SCAN+rVV10": 0.15, "optB88-vdW": 0.16, "RPBE": 0.15}, {"member": "RuAl(100)", "rev-vdW-DF2": 0.32, "r²SCAN+rVV10": 0.31, "optB88-vdW": 0.31, "RPBE": 0.32}, {"member": "RuAl(110)", "note": "On the lowest proposed path DFT found no saddle, and its start relaxed straight to the products. ", "r²SCAN+rVV10": 0.09, "optB88-vdW": 0.35, "RPBE": 0.61}]}]}